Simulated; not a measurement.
{"formula": "CdZnS2", "space_group": "I-42d", "property": "elastic stiffness", "method": {"name": "r²SCAN, from the stresses under strains of about 1% with the atoms relaxed, at 0 K", "program": "dft", "known_error": "In our tests of r²SCAN on semiconductors and insulators without moments, the bulk modulus was typically 6% from the measured one (167 crystals), and the shear modulus 4%, mostly too high (57)."}, "notes": ["The constants are the independent ones, in Voigt's notation, with x along a and y in the plane of a and b.", "The first three moduli are a polycrystal's, as Hill's means of Reuss's and Voigt's bounds, and they give the sound speeds and the Debye temperature. The hydrostatic bulk modulus is a single crystal's, in the limit of zero pressure. The minimum conductivity is Cahill's estimate of what vibrations alone would carry in the same solid fully disordered, at high temperature, and isn't the crystal's.", "An elastically stable crystal can still have unstable vibrations.", "The remaining notes are on the crystal's structure and ground state.", "The gap in r²SCAN is typically 20 to 30% too narrow, by our tests."], "values": {"bulk_modulus_GPa": 68.9, "shear_modulus_GPa": 24.8, "young_modulus_GPa": 66.5, "poisson_ratio": 0.34, "elastically_stable": true, "elastic_constants_GPa": {"C11": 90.1, "C12": 59.6, "C13": 59.1, "C33": 84.4, "C44": 35.9, "C66": 35.2}, "density_g_per_cm3": 4.51, "hydrostatic_bulk_modulus_GPa": 68.8, "bulk_modulus_bounds_GPa": [68.8, 68.9], "shear_modulus_bounds_GPa": [22.4, 27.2], "universal_anisotropy_index": 1.1, "bulk_over_shear_modulus": 2.77, "young_moduli_along_x_y_z_GPa": [41.9, 41.9, 37.7], "linear_compressibilities_along_x_y_z_per_TPa": [4.48, 4.48, 5.58], "longitudinal_sound_speed_km_per_s": 4.75, "transverse_sound_speed_km_per_s": 2.35, "mean_sound_speed_km_per_s": 2.63, "debye_temperature_K": 279, "minimum_lattice_thermal_conductivity_W_per_m_K": 0.66}, "structure": {"cell": {"a": 5.661, "c": 11.116}, "sites": [["Cd", "4a", 0, 0, 0], ["Zn", "4b", 0, 0, 0.5], ["S", "8d", 0.2803, 0.25, 0.125]], "relaxed_in": "r²SCAN", "starting_structure": "a calculated one from the Alexandria database"}, "ground_state": {"method": "r²SCAN", "program": "dft", "energy_above_hull_meV_per_atom": 8, "magnetic_order": "none"}, "run_times": {"this_property": ["r²SCAN relaxation in a fixed cell for the elastic constants, 2 runs (8 atoms, 5×5×5 k-mesh, 4 steps): 12 to 16 s each on 16 vCPUs (AMD EPYC).", "r²SCAN relaxation in a fixed cell for the elastic constants, 3 runs (8 atoms, 5×5×5 k-mesh): from 12 s (2 steps) to 24 s (4 steps) on 4 vCPUs (AMD EPYC), summing to 58 s.", "Together these used 11 vCPU-minutes."]}}